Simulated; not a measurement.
{"material": "amorphous Sb₃₁Ge₂₉Te₂₇Se₁₃", "family": "selector and phase-change alloys", "design": {"base": "Sb", "second": "Se", "second_percent": 13, "third": "Ge", "third_percent": 29, "fourth": "Te", "fourth_percent": 27}, "nominal_atomic_percent": {"Ge": 29.0, "Sb": 31.0, "Se": 13.0, "Te": 27.0}, "method": "One cell of this glass, which learned potentials quenched from the melt and DFT then relaxed. One cell's values scatter about the glass's. The melts were cooled under a load, which was chosen to bring six trial glasses near their measured densities. So fast a quench leaves more disorder than a real glass has, and the composition may really crystallise or unmix. VASP then calculated the cells in r²SCAN+rVV10 at one k-point, without spin. A cell counts as relaxed if no force is over 0.15 eV/Å. A learned potential proposes how the ions follow a strain or a field, and directions in which it slides are pinned. That can leave one cell's modulus a fifth too high. The moduli are Voigt's averages, an upper bound. Neighbours are counted within 0.4 Å of the sum of their covalent radii but not across four-membered rings, and their means are over the atoms. The mean bond length averages each kind of bond's median. The formation energy is from the elements' crystals and molecules, whose runs had their own cutoff and k-meshes, with no correction. The electrons' responses are plain r²SCAN's. The spectrum is of independent electrons on a finer mesh, with the empty bands raised by HSE06's shift. Tauc's line is fitted where α is 100,000 to 400,000 per cm. The index is at 1550 nm, from that spectrum alone. The index leaves out the defects' absorption, below the Tauc gap or under 0.25 eV in r²SCAN. A nearly gapless cell's index can be a fifth from the others'.", "check_against_measurements": {"summary": "Against measurements on chalcogenide films and glasses, this method's mean error, and its root-mean-square error in a change, were: density 3% low and 4% (32 cases, and 1 with no value); Young's modulus 14% low and 20% (32 cases); index 7% high and 11% (18 cases); dielectric constant κ 4% high and 24% (8 cases, and 2 with no value); Tauc gap 22% low and 29% (27 cases). Over amorphous materials of all sorts, they were 1% high and 2% for 50 bond lengths, and 1% high and 13% for 53 coordination numbers. Between like materials the Tauc gap did no better than predicting no change. There were too few cases to judge dielectric constant κ. No formation energy or thermal conductivity was compared.", "properties": {"density": {"bar": "met", "least_change_taken_as_resolved": "10%"}, "Young's modulus": {"bar": "missed, with an error in a change of 20%, against a bar of 13% and 44% for predicting no change", "least_change_taken_as_resolved": "22%"}, "refractive index": {"bar": "missed, with an error in a change of 11%, against a bar of 3.5% and 22% for predicting no change", "least_change_taken_as_resolved": "13%"}, "mean bond length": {"bar": "missed, with an error in a change of 2.7% among films, against a bar of 2% and 22% for predicting no change", "least_change_taken_as_resolved": "4%"}, "mean coordination number": {"bar": "missed, with an error in a change of 13% (15% among films), against a bar of 10% and 69% for predicting no change", "least_change_taken_as_resolved": "17%"}}, "failed": {"Tauc gap, between like materials": "an error in a change of 29%, against a bar of 9% and 24% for predicting no change"}}, "atoms_in_the_cell": {"Ge": 28, "Sb": 30, "Se": 13, "Te": 26}, "density_g_per_cm3": 5.54, "youngs_modulus_gpa": 27.674, "mean_coordination": 2.99, "mean_bond_length_angstrom": 2.711, "formation_energy_ev_per_atom": 0.022, "static_dielectric_constant": 30.975, "refractive_index": 4.877, "tauc_gap_ev": 0.435, "bulk_modulus_gpa": 21.082, "shear_modulus_gpa": 10.8, "electronic_dielectric_constant": 19.388, "hse06_gap_between_levels_at_gamma_ev": 0.712, "failures": [], "structure_from_the_learned_potential": {"cubic_cell_side_angstrom": 14.397, "positions_angstrom": {"Ge": [[3.466, 2.79, 4.011], [4.165, 9.417, 4.131], [4.24, 13.085, 3.21], [10.573, 9.594, 5.091], [5.476, 6.706, 7.252], [6.801, 8.783, 6.831], [3.747, 5.673, 1.473], [3.447, 10.12, 7.843], [9.618, 12.49, 10.344], [12.38, 13.622, 8.37], [7.581, 6.526, 0.062], [7.169, 3.066, 14.033], [14.005, 6.254, 9.64], [12.27, 6.228, 6.126], [8.974, 7.971, 5.98], [7.174, 5.062, 10.377], [8.035, 1.594, 10.158], [14.197, 4.98, 2.731], [12.542, 0.908, 4.368], [8.795, 4.96, 8.518], [11.95, 9.526, 9.785], [14.261, 8.962, 12.056], [9.97, 11.704, 3.787], [8.968, 14.058, 6.888], [6.159, 12.257, 9.594], [12.543, 7.445, 11.151], [4.119, 1.985, 1.756], [3.057, 10.908, 10.331]], "Sb": [[9.906, 7.354, 8.401], [2.832, 7.464, 7.543], [0.612, 11.465, 2.773], [0.713, 2.821, 9.448], [11.8, 10.89, 7.235], [8.124, 10.269, 0.178], [8.486, 5.824, 4.506], [10.833, 4.009, 12.127], [3.928, 13.957, 12.535], [1.806, 5.588, 11.004], [10.898, 4.263, 4.811], [12.206, 6.274, 13.521], [1.168, 2.526, 5.41], [6.994, 4.508, 6.585], [12.108, 2.186, 0.896], [12.97, 4.299, 8.184], [5.335, 10.893, 6.09], [0.22, 9.697, 5.034], [6.262, 8.132, 3.092], [12.117, 11.759, 13.26], [0.195, 4.586, 13.304], [0.344, 5.309, 5.291], [10.511, 3.079, 9.358], [0.166, 14.268, 12.278], [7.576, 8.868, 9.419], [9.059, 11.584, 7.879], [5.179, 7.769, 0.413], [2.232, 7.699, 4.754], [7.403, 1.925, 4.193], [1.305, 11.542, 7.073]], "Se": [[7.24, 0.896, 7.906], [5.694, 6.89, 9.765], [11.379, 14.061, 10.596], [7.969, 4.62, 1.383], [8.278, 13.801, 4.614], [2.174, 1.518, 12.477], [13.774, 10.966, 10.786], [13.157, 2.678, 11.926], [8.459, 6.012, 12.191], [3.914, 3.705, 0.099], [9.341, 8.037, 0.742], [2.982, 14.343, 1.409], [10.667, 1.143, 2.783]], "Te": [[4.515, 5.179, 3.995], [9.947, 10.248, 11.657], [5.711, 2.945, 10.614], [14.218, 8.299, 8.06], [10.072, 12.167, 0.978], [11.577, 5.154, 2.189], [1.884, 13.191, 4.742], [2.824, 3.29, 7.62], [7.087, 10.8, 2.77], [12.453, 12.586, 4.525], [0.391, 2.538, 2.098], [4.947, 1.143, 5.328], [0.462, 0.105, 8.619], [3.869, 13.639, 9.681], [7.56, 13.64, 11.517], [5.404, 10.502, 11.529], [1.242, 6.661, 1.228], [13.425, 9.573, 0.121], [9.593, 1.834, 13.437], [13.494, 13.998, 0.536], [3.291, 10.648, 1.969], [11.16, 1.167, 6.823], [2.371, 8.277, 11.879], [1.917, 12.068, 13.076], [12.364, 8.133, 3.874], [6.655, 1.086, 1.513]]}}, "structure_relaxed_by_dft": {"cubic_cell_side_angstrom": 14.433, "positions_angstrom": {"Ge": [[3.428, 2.929, 3.985], [4.257, 9.411, 4.118], [4.278, 13.213, 3.294], [10.66, 9.677, 4.996], [5.594, 6.867, 7.274], [6.917, 8.939, 6.822], [3.658, 5.716, 1.568], [3.497, 9.962, 7.897], [9.633, 12.576, 10.282], [12.382, 13.73, 8.284], [7.666, 6.6, 0.067], [7.23, 3.099, 14.05], [14.008, 6.341, 9.886], [12.259, 5.936, 6.213], [9.114, 8.087, 6.067], [7.163, 5.177, 10.457], [7.949, 1.663, 10.114], [14.076, 4.988, 2.737], [12.692, 0.874, 4.405], [8.78, 5.03, 8.602], [12.039, 9.503, 9.673], [14.122, 9.044, 12.237], [9.842, 11.773, 3.748], [8.916, 14.228, 6.821], [6.106, 12.016, 9.717], [12.425, 7.476, 11.37], [4.082, 2.097, 1.731], [2.936, 10.766, 10.433]], "Sb": [[9.916, 7.437, 8.537], [2.966, 7.318, 7.427], [0.803, 11.548, 2.798], [0.736, 2.792, 9.45], [11.822, 11.096, 7.077], [8.188, 10.367, 0.107], [8.507, 5.968, 4.603], [10.913, 3.978, 12.221], [4.019, 13.774, 12.522], [1.839, 5.665, 11.128], [10.662, 4.089, 4.872], [12.559, 6.19, 13.77], [1.16, 2.568, 5.43], [6.96, 4.617, 6.617], [12.168, 2.158, 0.837], [12.964, 4.353, 8.419], [5.283, 10.952, 6.108], [0.509, 9.437, 4.775], [6.369, 8.212, 3.019], [12.063, 11.934, 13.22], [0.304, 4.371, 13.322], [0.288, 5.326, 5.284], [10.446, 3.146, 9.476], [0.302, 14.27, 12.243], [7.583, 8.963, 9.477], [9.068, 11.723, 7.777], [5.257, 7.737, 0.39], [2.562, 7.392, 4.569], [7.255, 2.09, 4.258], [1.148, 11.036, 7.144]], "Se": [[7.144, 0.961, 7.865], [5.677, 7.02, 9.824], [11.42, 14.141, 10.515], [8.134, 4.641, 1.318], [8.24, 14.039, 4.552], [2.322, 1.428, 12.475], [13.795, 11.004, 10.851], [13.179, 2.604, 11.891], [8.512, 6.102, 12.235], [4.049, 3.785, 0.044], [9.435, 8.125, 0.694], [3.047, 14.411, 1.413], [10.855, 1.003, 2.738]], "Te": [[5.006, 5.013, 3.989], [9.917, 10.385, 11.719], [5.674, 3.063, 10.657], [14.099, 8.311, 8.086], [10.093, 12.284, 1.002], [11.465, 5.044, 2.297], [1.967, 13.078, 4.958], [2.84, 3.324, 7.636], [7.18, 10.896, 2.769], [12.511, 12.606, 4.579], [0.357, 2.534, 2.183], [4.799, 1.068, 5.234], [0.411, 0.197, 8.338], [3.795, 13.432, 9.666], [7.547, 13.711, 11.438], [5.271, 10.616, 11.865], [0.795, 6.689, 1.007], [13.278, 9.818, 0.201], [9.637, 1.747, 13.42], [13.62, 14.067, 0.43], [3.344, 10.613, 1.918], [11.18, 1.229, 6.788], [2.203, 8.222, 12.268], [1.924, 12.049, 13.18], [12.523, 8.184, 3.902], [6.646, 1.205, 1.563]]}}, "run_times": ["melt and quench on a learned NEP in LAMMPS, and an anneal on PET-MAD-S 1.6, 6 runs (97 to 103 atoms): 1,062 to 1,618 s each on 4 vCPUs (AMD EPYC).", "r²SCAN+rVV10 relaxation in VASP, 6 runs (97 to 103 atoms): 740 to 2,829 s each on 16 vCPUs (AMD EPYC, Intel Xeon).", "r²SCAN response to a field in VASP, with no result, 2 runs: 192 to 5,202 s each on 16 vCPUs (AMD EPYC, Intel Xeon).", "r²SCAN+rVV10 elastic constants in VASP, 6 runs (97 to 103 atoms): 633 to 1,099 s each on 16 vCPUs (AMD EPYC, Intel Xeon).", "HSE06 levels in VASP, 4 runs (97 to 103 atoms): 173 to 260 s each on 16 vCPUs (AMD EPYC).", "r²SCAN optical spectrum in VASP, 4 runs (97 to 103 atoms): 551 to 975 s each on 16 vCPUs (AMD EPYC, Intel Xeon).", "r²SCAN response to a field in VASP, 2 runs (97 to 103 atoms): 3,812 to 4,933 s each on 16 vCPUs (AMD EPYC).", "r²SCAN+rVV10 force constants in VASP, 2 runs (97 to 103 atoms): 664 to 893 s each on 16 vCPUs (AMD EPYC, Intel Xeon)."]}